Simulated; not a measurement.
{"formula": "AgGeIO6", "space_group": "P-31c", "property": "electric field gradients and quadrupole couplings", "method": {"name": "r²SCAN", "program": "dft", "known_error": "In our tests on 74 crystals, 83 quadrupole couplings of various elements lay typically 10% from the measured ones, and within 25% four times in five, though small ones can be far off."}, "notes": ["The gradients are for atoms at rest. Vzz is the tensor's principal value of largest size. A coupling is the size of eQVzz/h, for the isotope's tabulated quadrupole moment Q (Stone, IAEA, INDC(NDS)-0833, 2021).", "Spin–orbit coupling is left out, which can move the gradients at and beside I. In our tests it moved some heavy elements' by next to nothing, and Bi's in Bi₂Se₃ by over half.", "The remaining notes are on the crystal's structure and ground state.", "r²SCAN puts Cu's and Ag's filled d levels too high, so such a compound's gap is typically 0.8 to 1.5 eV too narrow, and can close."], "values": {"sites": {"Ag": {"Vzz_1e21_V_per_m2": -3.76, "asymmetry": 0.0}, "Ge": {"Vzz_1e21_V_per_m2": 1.93, "asymmetry": 0.0, "isotope": "73Ge", "quadrupole_coupling_size_MHz": 9.17, "highest_NQR_line_MHz": 1.53}, "I": {"Vzz_1e21_V_per_m2": 3.7, "asymmetry": 0.0, "Vzz_axis": "along c", "isotope": "127I", "quadrupole_coupling_size_MHz": 61.5, "highest_NQR_line_MHz": 18.5}, "O": {"Vzz_1e21_V_per_m2": 13.4, "asymmetry": 0.78, "isotope": "17O", "quadrupole_coupling_size_MHz": 8.32, "highest_NQR_line_MHz": 2.28}}}, "structure": {"cell": {"a": 5.034, "c": 10.563}, "sites": [["Ag", "2b", 0, 0, 0], ["Ge", "2c", "1/3", "2/3", 0.25], ["I", "2d", "2/3", "1/3", 0.25], ["O", "12i", 0.0011, 0.3779, 0.6495]], "relaxed_in": "r²SCAN", "starting_structure": "a calculated one from the Alexandria database"}, "ground_state": {"method": "r²SCAN", "program": "dft", "energy_above_hull_meV_per_atom": 50, "magnetic_order": "none"}, "notes_on_the_results": {"notes": ["By Löwdin's projections, I's p orbital along the axis of Vzz holds 0.82 electrons, and the two across it 0.83 each on average. These counts move charge from anions to cations, so they compare only between sites with like neighbours, and to about 0.03 electron. In our tests an imbalance of under 0.2 electron followed the gradient poorly."]}, "run_times": {"this_property": ["r²SCAN single point with electric field gradients (18 atoms, 256 k-points): 28 s on 4 vCPUs (Intel Xeon).", "r²SCAN single point (18 atoms, 256 k-points): 34 s on 4 vCPUs (Intel Xeon).", "Together these used 4.1 vCPU-minutes."]}}